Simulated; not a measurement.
{"formula": "Cu6AlSi", "space_group": "P4/mmm", "property": "optical response and colour of a metal", "method": {"name": "r²SCAN", "program": "dft", "known_error": "In our tests on 21 metals, its reflectance near 633 nm missed the measured one by 4 percentage points in the median, but by 19 to 28 in copper, TiN and AuAl₂, and in an earlier test by 38 in VN."}, "notes": ["The spectrum is that of independent particles, without local fields or spin–orbit coupling. The free electrons' damping isn't calculated, but taken as 0.1 eV. The transitions between bands are smeared by 0.1 eV, and their lifetimes, which would smooth peaks and dips, are left out.", "A reflectance is a flat surface's at normal incidence, and the colour is that of its mirror reflection in daylight. They and ε are means over polarisations. The film is free-standing and has that mean ε, and the sunlight is AM1.5G. The sphere is far smaller than the wavelength, and a value for a range is a mean over photon energy.", "r²SCAN puts the filled d bands of Cu too high, so any transitions from them begin too low, in a true metal by some tenths of an eV.", "The lowest plasmon is taken as the first energy at which ε₁ rises through zero with an ε₂ under 2, or under 5 if that zero is sharp. The strongest peak of energy loss can lie far higher. Over 8 eV ε₁ often grazes zero, so the plasmon can be many eV wide, and another zero could have counted. Its energy hasn't been tested against measurement."], "caution": "The crystal's structure or ground state is in some doubt; see the notes after the results.", "structure": {"cell": {"a": 3.617, "c": 7.234}, "sites": [["Cu", "1a", 0, 0, 0], ["Cu", "1b", 0, 0, 0.5], ["Cu", "4i", 0, 0.5, 0.2559], ["Al", "1c", 0.5, 0.5, 0], ["Si", "1d", 0.5, 0.5, 0.5]], "relaxed_in": "r²SCAN", "starting_structure": "a calculated one from the Alexandria database"}, "values": {"unscreened_plasma_energy_of_free_electrons_eV": 7.61, "least_unscreened_plasma_energy_over_polarisations_eV": 7.22, "polarisation_of_plasmon_and_onset": "none, as they are those of the mean ε", "lowest_plasmon_eV": 18.08, "interband_onset_eV": null, "reflectance_percent": {"450 nm": 53, "550 nm": 59, "633 nm": 72, "650 nm": 72}, "permittivity_at_633_nm": {"ε1": -12, "ε2": 11}, "interband_ε2": {"0.5 eV": 63, "0.75 eV": 29, "1 eV": 18, "1.25 eV": 12, "1.5 eV": 9.8, "2 eV": 9.5, "3 eV": 9.1, "5 eV": 7.4}, "plasmonic_quality_−ε1/ε2_at_633_nm": 1.1, "colour_CIELAB": {"L*": 82, "a*": 8, "b*": 8, "C*": 11}, "sunlight_absorbed_by_an_opaque_piece_percent": 26, "daylight_through_a_10_nm_film_percent": 38, "width_of_hyperbolic_range_eV": 0.0, "absorption_of_a_small_sphere_in_water_um2_per_um3": {"400 to 700 nm": 23, "700 to 1350 nm": 3.1}, "mean_interband_ε2_from_800_to_2500_nm": 22}, "ground_state": {"method": "r²SCAN", "program": "dft", "energy_above_hull_meV_per_atom": 22, "magnetic_order": "none"}, "notes_on_the_results": {"notes": ["The free electrons' plasma energy is 7.61 eV (7.8 across c and 7.2 along c). With the transitions between bands, the lowest plasmon lies at 18.08 eV, where the mean ε₁ rises through zero and ε₂, with the free electrons' part, is 0.71.", "Up to 8 eV, the mean ε₂ of the transitions between bands has a local peak of 11 at 2.6 eV. It is already over 1 at 0.3 eV, the lowest energy that is looked at, so no onset is given. A clear window, in which it stays under 1 just above the plasmon, is looked for only where the plasmon lies under 5 eV.", "At 633 nm, depending on the polarisation, it reflects 70% across c and 75% along c, a contrast of 5 points.", "The absorption of a small sphere of it in water has no strong, clear peak between 0.5 and 5 eV, but rises to 62 μm² per μm³ by 5 eV. The sphere's plasmon needs ε₁ near −3.5 and a small ε₂.", "The remaining notes are on the crystal's structure and ground state.", "Another structure of this formula, one built by analogy with a form of Cu₆AlGe, in space group Pmm2, lies 10 meV per atom below the crystal."]}, "run_times": {"this_property": ["r²SCAN single point with independent-particle optics (8 atoms, 576 k-points, 94 bands, k·p interpolation between the k-points): 70 s on 4 vCPUs (AMD EPYC)."]}}